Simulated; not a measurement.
{"formula": "CuGaTe2", "space_group": "I-42d", "property": "an insulator's optical gap, which is its quasiparticle gap less the exciton's binding", "method": {"name": "G₀W₀ with the Wannier–Mott model, starting from the crystal as relaxed in r²SCAN+rVV10", "program": "dft", "as_run": ["Optical gap by G₀W₀, with the Wannier–Mott model in place of the Bethe–Salpeter equation, in the DFT code, from r²SCAN's states on its structure from r²SCAN+rVV10. Spin–orbit coupling, phonons and the ions' screening are left out."], "by_quantity": ["optical gap: G₀W₀ and the Wannier–Mott model, for the lowest exciton, which may be dark or indirect; with the binding by the Wannier–Mott model"], "in_general": "The lowest singlet exciton's binding energy is taken off G₀W₀'s gap from r²SCAN. Spin–orbit coupling, phonons and the ions' screening are left out. The result missed 45 measured optical gaps above 3 eV by 0.4 eV on average, against HSE06's 0.8. It averaged 0.3 eV too low above 5 eV. Those tests extrapolated the basis, where this calculation takes the DFT code's correction for it, and their errors needn't hold where compact d or f levels form a band edge. The DFT code calculates the quasiparticle levels and solves the equation. Our own scripts extrapolate both in k-points, apply the DFT code's correction for the incomplete basis, subtract the binding from the gap, and use the Wannier–Mott formula for an exciton that is too wide.", "caveats": ["No parameter was fitted to measurement, but r²SCAN is G₀W₀'s usual start here because it came nearest to measured gaps in tests, which may have included this crystal."]}, "notes": ["Optical gap by G₀W₀, with the Wannier–Mott model in place of the Bethe–Salpeter equation, in the DFT code, from r²SCAN's states on its structure from r²SCAN+rVV10. Spin–orbit coupling, phonons and the ions' screening are left out."], "caution": "Some of these results are doubtful; see the notes after them.", "values": {"optical_gap_by_G₀W₀_and_the_Wannier–Mott_model_in_eV": "1.4 (with the binding by the Wannier–Mott model)", "energy_of_the_lowest_direct_exciton_by_G₀W₀_and_the_Wannier–Mott_model_in_eV": 1.4, "excess_of_the_least_direct_gap_over_the_band_gap_by_G₀W₀_before_the_exciton_in_eV": 0, "binding_energy_of_the_exciton_that_the_optical_gap_counts_in_eV": "0.01 (by the Wannier–Mott model)", "band_gap_by_G₀W₀_before_the_exciton_in_eV": 1.41, "is_found_to_have_a_dark_or_weak_lowest_exciton_with_no_bright_line_within_0.4_eV_(counted_as_no_if_its_brightness_isn't_calculated)": false}, "structure": {"cell": {"a": 6.002, "c": 11.954}, "sites": [["Cu", "4a", 0, 0, 0], ["Ga", "4b", 0, 0, 0.5], ["Te", "8d", 0.2382, 0.25, 0.125]], "relaxed_in": "r²SCAN+rVV10", "starting_structure": "a calculated one from the Materials Project"}, "notes_on_the_results": {"notes": ["Band gap by G₀W₀: 1.41 eV, direct, at Γ.", "The bands' curvature at r²SCAN's least direct gap suggests an exciton with a radius of 111 Å, too wide for the equation's k-meshes, so the equation wasn't tried. The Wannier–Mott model stands in, with r²SCAN's masses and an electronic permittivity of 11.54 by perturbation theory. It gives a binding energy of 0.01 eV. The exciton's brightness isn't calculated.", "Optical gap: 1.40 eV, with a numerical error of about 0.25 eV. That error's share from the basis isn't measured for this crystal, but is taken as 40% of G₀W₀'s correction for it, and at least 0.25 eV.", "The compact d levels of Cu converge very slowly with the basis in GW, so where they form a band edge, the gap rests on the DFT code's correction for that basis, and may be off by a few tenths of an eV. Spin–orbit coupling narrows r²SCAN's gap by 0.18 eV, which isn't included."], "on_the_method": {"caveats": ["The bands' curvature at r²SCAN's least direct gap suggests an exciton with a radius of 111 Å, too wide for the equation's k-meshes, so the equation wasn't tried. The Wannier–Mott model stands in, with r²SCAN's masses and an electronic permittivity of 11.54 by perturbation theory. It gives a binding energy of 0.01 eV.", "The compact d levels of Cu converge very slowly with the basis in GW, so where they form a band edge, the gap rests on the DFT code's correction for that basis, and may be off by a few tenths of an eV."], "uncertainty_of_the_calculation": {"optical gap": "0.25 eV"}}}, "run_times": {"this_calculation": ["G₀W₀@r²SCAN quasiparticle energies with their ground state (8 atoms, 32 k-points, 553 bands, 100 eV screening cutoff): 5.2 min on 4 vCPUs (AMD EPYC).", "G₀W₀@r²SCAN quasiparticle energies with their ground state (8 atoms, 75 k-points, 553 bands, 100 eV screening cutoff): 14 min on 16 vCPUs (Intel Xeon).", "G₀W₀@r²SCAN quasiparticle energies without the basis correction, with their ground state (8 atoms, 75 k-points, 553 bands, 100 eV screening cutoff): 1.9 min on 16 vCPUs (Intel Xeon).", "G₀W₀@r²SCAN quasiparticle energies with the basis correction, with their ground state (8 atoms, 75 k-points, 354 bands, 100 eV screening cutoff): 3.4 min on 16 vCPUs (Intel Xeon).", "r²SCAN+rVV10 single point with band energies (8 atoms, 5×5×5 k-mesh, bands at 11 k-points): 20 s on 4 vCPUs (AMD EPYC).", "r²SCAN single point, 2 runs (8 atoms): 11 s (75 k-points) and 11 s (200 k-points) on 4 vCPUs (AMD EPYC).", "r²SCAN single point with band energies, 4 runs (8 atoms): from 9 s (5×5×5 k-mesh, bands at 1 k-point) to 27 s (200 k-points, bands at 53 k-points) on 4 vCPUs (AMD EPYC), summing to 71 s.", "r²SCAN DFPT permittivity and Born charges with their ground state (8 atoms, 392 k-points, 896-point k-mesh for the field's response in a reduced basis): 6.0 min on 16 vCPUs (AMD EPYC).", "r²SCAN+SOC single point with band energies (8 atoms, 75 k-points, with a search for the band edges over many further k-points): 48 s on 16 vCPUs (AMD EPYC).", "Together these used 7.4 vCPU-hours."]}}